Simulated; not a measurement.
{"formula": "Ag2SO3", "space_group": "P2_1/c", "property": "point defect", "of": {"defect": "interstitial Cu"}, "method": {"name": "r²SCAN supercell at one k-point, searched from several starting structures in PBEsol, corrected for its size, and set against HSE06's band edges", "program": "VASP 6.6.1, with our DFT code for the band edges and the permittivity, and pydefect 0.10.1 for the correction"}, "notes": ["Charges from +3 to −3 were calculated, in a supercell of 96 atoms whose images lie 12.2 Å apart. There, at one mean-value k-point, away from Γ, VASP relaxed 13 defect structures with PBEsol, and then, with r²SCAN, the best at each charge that the defect held. A relaxation stops, often at its first step in the second functional, once it is predicted to gain under 4 meV more in the first or 8 meV in the second, and that gain is counted. One that runs out of steps may have up to 50 meV left. The size correction (after Kumagai and Oba) uses a static permittivity of 8.4 to 11.1 by axis.", "Each charge's spin was chosen at a k-point that splits degenerate levels, and in PBEsol unless another came close there, so a higher one may be the true one. Only its likeliest places were calculated, so a lower one may have been missed. Only the nearest neighbours are listed, so longer bonds may be left out.", "The remaining notes are on the crystal's structure and ground state.", "r²SCAN puts Cu's and Ag's filled d levels too high, so such a compound's gap is typically 0.8 to 1.5 eV too narrow, and can close."], "caution": "Some of these results are doubtful; see the notes after them.", "values": {"stable_charges": null, "transition_levels": null, "formation_energy_with_fermi_level_at_valence_band_top_eV": null, "formation_energy_with_fermi_level_in_mid_gap_eV": null}, "structure": {"cell": {"a": 4.603, "b": 8.01, "c": 10.276, "beta": 111.88}, "sites": [["Ag", "4e", 0.069, 0.0217, 0.2027], ["Ag", "4e", 0.3652, 0.1129, 0.5641], ["S", "4e", 0.313, 0.7076, 0.6201], ["O", "4e", 0.1644, 0.6238, 0.1281], ["O", "4e", 0.3086, 0.6944, 0.4721], ["O", "4e", 0.3462, 0.2196, 0.784]], "relaxed_in": "r²SCAN", "starting_structure": "a measured one from the Crystallography Open Database"}, "ground_state": {"method": "r²SCAN", "program": "our DFT code", "energy_above_hull_meV_per_atom": 97, "magnetic_order": "none"}, "notes_on_the_results": {"notes": ["The band edges are HSE06's, by our DFT code, 3.5 eV apart. Aligned by the mean electrostatic potential, HSE06's valence-band top lies 0.67 eV below r²SCAN's, and its conduction-band bottom 0.31 eV above r²SCAN's, whose gap is 2.54 eV with the supercell's settings. Unless it is said below, a deep level stays put while those edges move, so its depth changes by that edge's shift.", "The defect's levels aren't settled, since at a charge of −1 and −3 the whole cell rearranged. Started from the same rearrangement, the perfect supercell gains nothing that matters in PBEsol, so the rearrangement is the defect's own, and reaches too far for this cell.", "The study goes on without counting those runs of the defect, so none of the numbers below is settled. That leaves no calculated state at a charge of −3, though one there may be stable. It may lie far lower, so any formation energy below may be far too high, and any charge beyond those that were calculated is a guess. As the Fermi level rises through the gap, the defect's charge goes from +1 to 0, then −1, then −2. (+1/0) lies 2.23 eV above the valence-band top and 1.29 eV below the conduction-band bottom. (0/−1) lies 2.67 eV above the valence-band top and 0.84 eV below the conduction-band bottom. (−1/−2) lies 2.71 eV above the valence-band top and 0.80 eV below the conduction-band bottom. A missing state could only deepen the donor level.", "At a charge of +1, it has 3 O at 1.93 to 2.20 Å, and one Ag atom has moved 0.7 Å away from it. At a charge of 0, with one unpaired electron and 59% of the atoms' spin on one Cu, three Ag and one O, it has 2 O at 1.94 to 2.07 Å, and one O atom has moved 0.8 Å off its site. At a charge of −1, it has 2 O at 2.04 to 2.25 Å and 1 Ag at 2.43 Å, and one O atom has moved 1.0 Å away from it. At a charge of −2, with one unpaired electron and 50% of the atoms' spin on four Ag and one Cu, it has 2 O at 1.98 to 2.14 Å, and 2 O atoms have moved 1.5 to 1.6 Å off their sites.", "Formation energy, not settled: 2.40 eV with the Fermi level in mid-gap (0.64 eV at the valence-band top and 1.23 eV at the conduction-band bottom), under the conditions of growth that favour the defect most, with a chemical potential, counted from the element at 0 K, of −0.77 eV for Cu, in equilibrium with solid AgS₂ (structure by analogy), solid Ag₃SO₄ from our own calculations, solid Ag₂S₂O₇ from the Materials Project and solid CuSO₄ from the Materials Project. These energies put the crystal 97 meV per atom above its competing phases of other formulas, so it is taken as level with them, which narrows the chemical potentials' range or fixes them.", "At a charge of 0 the defect can capture a hole from the valence-band top, which frees 2.23 eV. Its luminescence isn't settled, since its levels aren't, so these numbers are only for information. The atoms then move, by 13.7 amu^½ Å in mass-weighted distance, and give 0.94 eV to phonons, so the emission peaks at 1.28 eV. Of that relaxation, 0.21 eV is the correction for the cell's size, mostly for the ions' polarisation beyond it. The motion and its forces are only those within the cell. By the forces that set off that motion, the phonons' mean energy is 24 meV, and so the Huang–Rhys factor is 39. That makes the band 0.35 eV wide at half its height in the cold, and 0.54 eV at 300 K. The two states' parabolas cross 0.44 eV up, which is the classical barrier to capture without light. Any error in HSE06's gap passes into these energies.", "At a charge of −1 and −3 at least one starting structure didn't settle, or rearranged the whole cell, and is left out. Where Cu has a partly filled d or f shell, its levels are less sure, since r²SCAN misplaces such a shell.", "These further numbers aren't settled. States at a charge of −1 and −3 aren't counted, since the whole cell rearranged. If they are counted, then by r²SCAN's own states, at +1, 0, −1, −2 and −3, (+1/−1) lies 1.50 eV below the conduction-band bottom, and (−1/−3) lies 0.90 eV below the conduction-band bottom."], "on_the_method": {"known_error": "This sort of defect wasn't checked systematically, but donors' levels deeper than 0.1 eV were 0.4 eV from measured ones on average, and anion vacancies' 0.6 eV; formation energies were 0.5 eV off for Schottky and Frenkel pairs, nearly all in halides, and a like calculation of neutral oxygen vacancies was 0.8 eV off."}}, "run_times": {"this_property": ["Our DFT code, r²SCAN single point (24 atoms, 36 k-points): 14 s on 4 vCPUs (AMD EPYC).", "Our DFT code, HSE06 single point with band energies (24 atoms, 45 k-points, bands at 3 k-points): 5.0 min on 16 vCPUs (AMD EPYC).", "Our DFT code, r²SCAN single point with band energies (24 atoms, 64 k-points, bands at 4 k-points): 10 s on 16 vCPUs (AMD EPYC).", "Our DFT code, r²SCAN DFPT Γ-point phonons, permittivity and Born charges with their ground state (24 atoms, 54 k-points, further k-points of its own for the field's response): 6 s on one H100 GPU.", "pydefect, finite-size charge corrections, 19 runs: 2 to 4 s each on 4 vCPUs, summing to 51 s.", "Its runs, timed or not, include those on the perfect crystal, and any on an element, but not those behind its hull of competing phases."]}}